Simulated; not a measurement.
{"formula": "BaAu2S2", "space_group": "I4_1/amd", "property": "Bader charges", "method": {"name": "r²SCAN+rVV10, with Bader's analysis of the density", "program": "our DFT code", "known_error": "In our tests on over 100 crystals, our DFT code's and VASP's mean charges of an element differed by 0.01 e in the median, and by about 0.3 e at most, in perchlorates, where our DFT code's match a calculation with all the electrons."}, "notes": ["A Bader charge is not an oxidation state: in a salt it's usually smaller, and in an alloy it also counts how the atoms share the space.", "Our own script averages the atoms' charges, and gives any maximum of the density on a bond between two like atoms of a non-metal or metalloid to those atoms.", "The values leave out spin–orbit coupling.", "The remaining notes are on the crystal's structure and ground state.", "The gap in r²SCAN+rVV10 is typically 20 to 30% too narrow, by our tests."], "structure": {"origin_choice": 2, "cell": {"a": 6.41, "c": 12.803}, "sites": [["Ba", "4a", 0, 0.75, 0.125], ["Au", "8d", 0, 0, 0.5], ["S", "8e", 0, 0.25, 0.1201]], "relaxed_in": "r²SCAN+rVV10", "starting_structure": "a measured one from the Crystallography Open Database"}, "values": {"mean_charges_e": {"Ba": 1.51, "Au": 0.05, "S": -0.8}, "mean_basin_volumes_Å3": {"Ba": 26.4, "Au": 27.3, "S": 25.2}}, "ground_state": {"method": "r²SCAN+rVV10", "program": "our DFT code", "energy_above_hull_meV_per_atom": 0, "magnetic_order": "none"}, "run_times": {"this_property": ["Our DFT code, r²SCAN+rVV10 single point with Bader charges (10 atoms, 147 k-points): 12 s on 4 vCPUs (AMD EPYC)."]}}